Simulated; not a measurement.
{"formula": "Ba2RhN", "space_group": "I-42d", "property": "band gap", "method": {"name": "HSE06, without phonons or spin–orbit coupling", "program": "dft", "known_error": "In our tests HSE06 left no gap in two magnets that are measured to have one of about 1 eV or more."}, "notes": ["The calculation keeps the crystal's symmetry, so it could miss a gap that needs orbitals or charges to order, or atoms to pair."], "caution": "The crystal's structure or ground state is in some doubt; see the notes after the results.", "values": {"band_gap_eV": 0.0}, "structure": {"cell": {"a": 11.143, "c": 3.818}, "sites": [["Ba", "8d", 0.4581, 0.25, 0.125], ["Rh", "4a", 0, 0, 0], ["N", "4b", 0, 0, 0.5]], "relaxed_in": "r²SCAN+rVV10", "starting_structure": "a calculated one from the Alexandria database"}, "ground_state": {"method": "r²SCAN+rVV10", "program": "dft", "energy_above_hull_meV_per_atom": 28, "band_gap_eV": 0.0, "magnetic_order": "ferromagnetic", "kind_of_order_is_decided_in_this_method": false}, "notes_on_the_results": {"notes": ["Neither spin has a gap at the Fermi level in HSE06.", "The remaining notes are on the crystal's structure and ground state.", "Another structure of this formula, one from Alexandria in space group P4/mmm, lies 23 meV per atom below the crystal.", "The magnetic order is undecided, since the lowest states are too close to rank with confidence. DFT often gives a metal weak moments that the real one lacks, so this one's may not be real."]}, "run_times": {"this_property": ["HSE06 single point with band energies (8 atoms, 81 k-points, bands at 8 k-points, spin-polarised): 1.7 min on 16 vCPUs (AMD EPYC).", "PBEsol+U single point (8 atoms, 24 k-points, spin-polarised): 9 s on 4 vCPUs (AMD EPYC).", "HSE06 single point (8 atoms, 81 k-points, spin-polarised): 3.6 min on 16 vCPUs (AMD EPYC).", "Together these used 86 vCPU-minutes."]}}